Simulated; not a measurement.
{"formula": "K2SrIn7", "space_group": "Cmcm", "property": "plasma frequency and Fermi velocity", "method": {"name": "r²SCAN", "program": "The DFT code and BoltzTraP2 26.3.1", "known_error": "In our tests on 28 metals, its plasma frequencies missed the measured ones by 13% in the median and were mostly too high, most of all in the magnets Fe and FeSn, at 1.7 and 2.6 times the measured."}, "notes": ["BoltzTraP2 interpolated the bands from 3360 irreducible k-points. The sums over the Fermi surface are at 300 K, without spin–orbit coupling. The plasma frequency is Drude's, unscreened. All electrons are taken to have one mean free path λ, which isn't calculated. Correlations that make electrons heavier are left out."], "structure": {"cell": {"a": 5.059, "b": 12.024, "c": 19.86}, "sites": [["K", "8f", 0, 0.1605, 0.0522], ["Sr", "4c", 0, 0.3414, 0.25], ["In", "4c", 0, 0.044, 0.25], ["In", "8f", 0, 0.1221, 0.6299], ["In", "8f", 0, 0.3593, 0.6751], ["In", "8f", 0, 0.4588, 0.0721]], "relaxed_in": "r²SCAN", "starting_structure": "a calculated one from the Materials Project"}, "values": {"plasma_frequency_eV": 2.58, "rms_fermi_velocity_1e5_m_per_s": 5.53, "resistivity_times_mean_free_path_1e-16_ohm_m2": 42.9, "lowest_plasma_frequency_eV": 2.36, "highest_plasma_frequency_eV": 2.9, "resistivity_times_mean_free_path_along_best_axis_1e-16_ohm_m2": 34.1, "resistivity_times_mean_free_path_along_worst_axis_1e-16_ohm_m2": 51.4}, "ground_state": {"method": "r²SCAN", "program": "dft", "energy_above_hull_meV_per_atom": 0, "magnetic_order": "none"}, "notes_on_the_results": {"notes": ["The plasma frequency is 2.90 eV along a, 2.45 along c and 2.36 along b, with a root mean square of 2.58. On their own k-mesh, these sums have 0.25 states per eV and atom at the Fermi level.", "The resistivity times λ is 34.1 × 10⁻¹⁶ Ω m² along a, 47.4 along b and 51.4 along c, with a harmonic mean of 42.9."]}, "run_times": {"this_property": ["r²SCAN single point with band energies, 12 runs (20 atoms, 96 k-points): from 22 s (bands at 40 k-points) to 3.8 min (bands at 1,680 k-points) on 16 vCPUs (AMD EPYC), summing to 18 min.", "BoltzTraP2, band interpolation and Boltzmann transport, 5 runs (20 atoms): from 3 s (8 bands, 40 irreducible k-points) to 8 s (9 bands, 1,222 irreducible k-points) on 4 vCPUs (AMD EPYC), summing to 22 s.", "BoltzTraP2, band interpolation and Boltzmann transport (20 atoms, 9 bands, 3,360 irreducible k-points): 31 s on 32 vCPUs (AMD EPYC).", "Together these used 5.1 vCPU-hours."]}}